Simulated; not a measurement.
{"formula": "YRh2B2C", "space_group": "I4/mmm", "property": "Raman spectrum", "method": {"name": "harmonic modes at Γ, from force constants by perturbation theory in r²SCAN", "program": "The DFT code, with our own scripts for the modes and their symmetries", "known_error": "In our tests on 8 metals, half of 23 measured Raman lines were met within 2.1%, but three were 13 to 15% off."}, "notes": ["Only a few kinds of bond are examined in naming a mode's motion, so it may also stretch others.", "The lines' areas aren't calculated.", "The k-points can move a metal's low modes far: in our tests a denser mesh raised one by half in one metal, and made a large imaginary one real in another."], "caution": "Some of these results are doubtful; see the notes after them.", "values": {"lines_allowed_by_symmetry": 4, "strongest_line_cm-1": null, "strongest_line_percent_of_area": null, "strongest_line_efficiency_1e-9_per_cm_per_sr": null, "total_efficiency_1e-9_per_cm_per_sr": null, "lines": [{"frequency_cm-1": 154, "symmetry": "B1g", "kinetic_energy_and_motion": "Rh 100%"}, {"frequency_cm-1": 240, "symmetry": "Eg", "kinetic_energy_and_motion": "Rh 90%"}, {"frequency_cm-1": 437, "symmetry": "Eg", "kinetic_energy_and_motion": "B 90%; turns B₂C groups"}, {"frequency_cm-1": 859, "symmetry": "A1g", "kinetic_energy_and_motion": "B 100%; stretches B–C symmetrically"}], "optical_modes_by_where_symmetry_allows_them": {"Raman": "A1g + B1g + 2Eg", "infrared": "3A2u + 3Eu"}}, "structure": {"cell": {"a": 3.766, "c": 10.359}, "sites": [["Y", "2a", 0, 0, 0], ["Rh", "4d", 0, 0.5, 0.25], ["B", "4e", 0, 0, 0.3557], ["C", "2b", 0, 0, 0.5]], "relaxed_in": "r²SCAN", "starting_structure": "a calculated one from the Materials Project"}, "ground_state": {"method": "r²SCAN", "program": "dft", "energy_above_hull_meV_per_atom": 0, "magnetic_order": "none"}, "notes_on_the_results": {"notes": ["In r²SCAN the crystal has no gap, so any laser would be in resonance.", "A separate calculation of its harmonic spectrum, by frozen waves, found no imaginary mode at its own wavevectors."]}, "run_times": {"this_property": ["r²SCAN DFPT Γ-point phonons with their ground state (6 atoms, 1,200 k-points): 2.1 min on 16 vCPUs (AMD EPYC)."]}}